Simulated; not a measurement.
{"formula": "BiSe2", "space_group": "C2/m", "property": "point defect", "of": {"defect": "S on Se's site", "site": ["Se", "4i", 0.351, 0, 0.3911]}, "method": {"name": "HSE06 supercell at one k-point, with the atoms held where r²SCAN+rVV10 left them after a search in PBEsol, and corrected for its size", "program": "VASP 6.6.1, with our DFT code for the band gap and the permittivities, and pydefect 0.10.1 for the correction"}, "notes": ["Charges from +2 to −2 were calculated, in a supercell of 48 atoms whose images lie 11.5 Å apart. There, at one mean-value k-point, away from Γ, VASP relaxed 16 defect structures with PBEsol, and then, with r²SCAN+rVV10, the best at each charge that the defect held. A relaxation stops, often at its first step in the second functional, once it is predicted to gain under 4 meV more in the first or 8 meV in the second, and that gain is counted. One that runs out of steps may have up to 50 meV left. The size correction (after Kumagai and Oba) uses a static permittivity of 13 to 93 by axis. Of two sites it is on the one that is lowest at a charge of 0, by 0.04 eV in PBEsol. Its other charges were started only there, and on another site its levels may differ.", "An electron that might trap itself beside it wasn't sought. Only the nearest neighbours are listed, so longer bonds may be left out.", "The remaining notes are on the crystal's structure and ground state.", "The ground state's two gaps alone don't show whether spin–orbit coupling has inverted the bands.", "Without spin–orbit coupling, the gap in r²SCAN+rVV10 of a compound of Pb, Bi or Po can be far wider than the real one, as it is in PbTe and Bi₂Te₃.", "With spin–orbit coupling a gap in r²SCAN+rVV10 is usually too narrow, unless the bands are inverted, so it needn't be nearer the real one than the gap without."], "caution": "The crystal's structure or ground state is in some doubt; see the notes after the results.", "values": {"host_band_gap_eV": 1.03, "stable_charges": [0], "transition_levels": []}, "structure": {"cell": {"a": 11.213, "b": 4.103, "c": 8.035, "beta": 107.4}, "sites": [["Bi", "4i", 0.1013, 0, 0.3275], ["Se", "4i", 0.351, 0, 0.3911], ["Se", "4i", 0.3903, 0, 0.9299]], "relaxed_in": "r²SCAN+rVV10", "starting_structure": "a calculated one from the Alexandria database"}, "ground_state": {"method": "r²SCAN+rVV10", "program": "our DFT code", "energy_above_hull_meV_per_atom": 37, "magnetic_order": "none"}, "notes_on_the_results": {"notes": ["VASP then ran HSE06 on one of the defect's structures and on the perfect cell, with the atoms held. Those are the states that were stable in r²SCAN or might become so, and the hybrid hasn't tested any other charge. The valence-band top is the perfect cell's highest level, moved by r²SCAN's step from its k-point to the true top, and the gap of 1.0 eV is HSE06's by our DFT code. These values leave out spin–orbit coupling, which narrows the ground state's gap by 0.50 eV.", "The defect is neutral at every Fermi level, with no level found in the gap. No positive state was found to be stable in the gap. No negative state was found to be stable in the gap.", "Counting from the valence-band top, the study from r²SCAN+rVV10's energies, in the same gap, has no level in the gap.", "At a charge of 0, it has 3 Bi at 2.57 to 2.89 Å and 1 Se at 3.28 Å, where Se had 3 Bi at 2.69 to 2.98 Å and 1 Se at 3.28 Å.", "The remaining notes are on the crystal's structure and ground state.", "The crystal's relaxation moved far from the starting structure.", "The crystal's relaxation began in space group P-1 with 6 atoms in the primitive cell, and ended within 0.03 Å of the higher symmetry of space group C2/m.", "Another structure of this formula, one from the Materials Project in space group C2/m too but with its atoms arranged differently, lies 22 meV per atom below the crystal."], "on_the_method": {"known_error": "This sort of defect wasn't checked systematically, but donors' levels deeper than 0.1 eV were 0.3 eV from measured ones on average, and anion vacancies' 0.5 eV."}}, "run_times": {"this_property": ["Our DFT code, r²SCAN single point, 2 runs (6 atoms): 9 s (64 k-points) and 16 s (216 k-points) on 4 vCPUs (AMD EPYC).", "Our DFT code, r²SCAN single point with band energies (6 atoms, 160 k-points, bands at 371 k-points): 13 s on 16 vCPUs (AMD EPYC).", "Our DFT code, r²SCAN single point with band energies, 4 runs (6 atoms, 160 k-points): from 15 s (bands at 45 k-points) to 19 s (bands at 15 k-points) on 4 vCPUs (AMD EPYC), summing to 71 s.", "Our DFT code, HSE06 single point with band energies (6 atoms, 105 k-points, bands at 8 k-points): 3.0 min on 16 vCPUs (AMD EPYC).", "Our DFT code, r²SCAN single point with band energies (6 atoms, 120 k-points, bands at 4 k-points): 11 s on 4 vCPUs (AMD EPYC).", "Our DFT code, r²SCAN DFPT Γ-point phonons, permittivity and Born charges with their ground state (6 atoms, 160 k-points, 972-point k-mesh for the density and further k-points of its own for the field's response): 88 s on 16 vCPUs (AMD EPYC).", "pydefect, finite-size charge corrections, 12 runs: 2 to 4 s each on 4 vCPUs (AMD EPYC), summing to 35 s.", "Its runs, timed or not, include those on the perfect crystal, and the semilocal search for the defect's structures."]}}